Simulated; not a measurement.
{"material": "Hf0.5Zr0.5O2 with Ce on 12.5% of the cation sites, as a (111) film at -2% biaxial strain", "series": ["Hf0.5Zr0.5O2 with n Ce on cation sites, in a cell of 32 formula units, as a (111) film at -2% strain: the number n changes", "Hf0.5Zr0.5O2 with 4 X on cation sites, in a cell of 32 formula units, as a (111) film at -2% strain: the element X changes", "Hf0.5Zr0.5O2 with 4 Ce on cation sites, in a cell of 32 formula units, as a (111) film: the strain changes", "Fluorite oxides with 4 Ce on cation sites, in a cell of 32 formula units, as a (111) film at -2% strain: the host changes"], "method": "Plane-wave PAW DFT in our DFT code, with static nuclei, in a neutral periodic cell of 32 formula units, Hf14Zr14Ce4O64. Structures were searched with the learned potential PET-MAD, which also proposed the steps, and relaxed on r²SCAN+rVV10's forces at the k-point (¼, ¼, ¼). Values in r²SCAN, PBEsol and LDA are each relaxed again in that functional, on its own lattice, and HSE06's are single points on the r²SCAN+rVV10 structures. Energies, gaps and charges are taken on four k-points that include Γ, after a search for lower electronic states, which also tries spin in the main method, and in the others if the gap is narrow. A gap is between the last filled and the first empty level there, a defect's included. The smooth cutoff is centred at 570 eV, or 510 eV in HSE06. The film is a bulk cell with no surfaces, whose plane is held at this strain from the same composition's stress-free polar phase (positive is tensile). It can stretch and shear out of that plane. The polar phase's long axis is a, its polar and spacer layers alternate along b, and its polar axis is c. Space groups are those of the pure oxides. The starting state was tested for a plateau by relaxing its atoms further, towards 0.001 eV/Å, and then its cell if they moved, and any fall of over 0.5 meV per formula unit was kept. The reversed states and any minimum on a route weren't tested so. The cations are in one fixed quasi-random arrangement. Coordinations are Hoppe's effective ones, with their weighted bond lengths. The dopants' and vacancies' sites aren't searched again in the reversed state, so it can differ in energy. Uniform reversal is a climbing elastic band on which the rows of anions along c are held in step, as is the ions' net shift along a and b. The atoms are otherwise free. A barrier is its top over the starting state. That top wasn't tested for a second unstable direction, so a lower way may lie beside it. The polarisation is half the charge that a reversal moves along c, by Berry phases. Those phases, and the images' and the reversed state's energies, are at (¼, ¼, ¼). The steepest slope is the field along c at which the band's own path would run downhill throughout. Nothing is relaxed in a field, so it only estimates the intrinsic coercive field. Real films switch by nuclei and moving walls, at lower fields. The free path holds no atoms, and its barrier depends on the cell's size. It was searched with PET-MAD, on which its way between the saddles rests. The other methods have only the saddle that is highest in the main one.", "known_errors": ["The checks against measurements give mean differences, for r²SCAN+rVV10 unless another method is named. Our marks were set beforehand. A value's is in brackets, and changes between compositions or stresses have to be within 50% of their size, with 80% going the right way.", "The polarisation by the tetragonal route, against spontaneous ones inferred from Y-doped HfO2 films: 12% off on 3 values (mark 20%). This met our marks.", "That polarisation, against √3 times the remanent one of (111) HfO2 films with Ce, Y or Zr: 2.1 times as large on 5 values (mark 20%); the changes are 46% off; 2 of 2 go the right way. This missed our marks. A remanent value counts only the part of a film that is polar and switches.", "The steepest slope of a uniform reversal's energy against its polarisation, on the route where it's least, against the coercive fields along c of (111) HfO2 films with Ce, Y or Zr: 7.7 times as large on 5 values (mark 50%). This missed our marks. Films switch by nuclei and moving walls.", "Barriers have no measured values. Other dopants weren't checked, nor the effects of vacancies or strain.", "VASP's r²SCAN+rVV10 differs by 4% on 22 barriers (of 74 meV per formula unit on average).", "In undoped crystals, on 24 barriers (of 106 meV per formula unit on average), the differences from the RPA are 5% for r²SCAN+rVV10, 7% for r²SCAN, 5% for PBEsol, 9% for LDA and 12% for HSE06.", "The free path is searched twice, the second time harder, and the lower sound one is kept. ", "Our DFT code warns that the Berry phases' mesh is coarse, but 2×2×4 k-points changed 15 polarisations by 0.3% at most.", "Another quasi-random arrangement of the dopants changed 48 uniform barriers by 11% on average, and 37 meV per formula unit at most."], "starting_state": {"r²SCAN+rVV10": {"a_b_c_A": [5.235, 5.065, 5.104], "angles_deg": [88.2, 88.5, 88.6], "volume_per_cation_site_A3": 33.8, "by_element": {"Ce": {"coordination": 6.8, "bond_A": 2.26, "bader_charge_e": 2.41}, "Hf": {"coordination": 6.7, "bond_A": 2.123, "bader_charge_e": 2.73}, "Zr": {"coordination": 6.7, "bond_A": 2.136, "bader_charge_e": 2.69}, "O": {"coordination": 3.4, "bond_A": 2.14, "bader_charge_e": -1.33}}, "mean_anion_shifts_from_fluorite_A": {"tetragonal_along_a": 0.334, "polar_along_c": 0.271, "antipolar_along_c": 0.268}, "mean_stress_in_the_plane_GPa": -7.4}, "gap_eV": {"r²SCAN+rVV10": 2.39, "HSE06": 3.98}}, "uniform_reversal": {"by the tetragonal structure": {"motion": "The threefold oxygens go back through their fluorite sites, and the same layers end polar.", "barrier_meV_per_formula_unit": {"r²SCAN+rVV10": 40.6, "r²SCAN": 38.8, "PBEsol": 35.4, "LDA": 33.7, "HSE06": 33.9}, "polarisation_uC_per_cm2": {"r²SCAN+rVV10": 52.0, "r²SCAN": 49.8, "PBEsol": 51.5, "LDA": 53.0}, "steepest_slope_as_a_field_there_and_back_MV_per_cm": {"r²SCAN+rVV10": [7.0, 7.7], "r²SCAN": [6.3, 7.1], "PBEsol": [6.3, 6.8], "LDA": [8.1, 6.3]}, "reversed_state's_energy_meV_per_formula_unit": {"r²SCAN+rVV10": 12.2, "r²SCAN": 12.4, "PBEsol": 12.2, "LDA": 13.4}, "r²SCAN+rVV10": {"band": "It began as a straight one by the undistorted tetragonal structure, since a band by way of the relaxed tetragonal minimum was higher.", "polarisation_normal_to_the_film_uC_per_cm2": 31.0, "anions'_mean_travel_against_the_cations_A": 0.563, "effective_charge_of_an_anion_over_that_travel_e": -1.95, "images": {"charge_switched_uC_per_cm2": [0.0, 6.7, 13.7, 21.7, 31.1, 42.1, 53.5, 64.6, 76.8, 82.9, 90.1, 97.2, 104.1], "energy_meV_per_formula_unit": [0.0, 4.8, 14.9, 23.3, 23.6, 17.8, 17.9, 30.6, 40.7, 37.8, 28.1, 17.1, 12.2], "largest_force_left_eV_per_A": 0.05}}, "top": {"r²SCAN+rVV10": {"a_b_c_A": [5.256, 5.083, 5.101], "angles_deg": [88.1, 88.3, 88.2], "volume_per_cation_site_A3": 34.02, "by_element": {"Ce": {"coordination": 7.0, "bond_A": 2.267, "bader_charge_e": 2.41}, "Hf": {"coordination": 6.3, "bond_A": 2.117, "bader_charge_e": 2.73}, "Zr": {"coordination": 6.5, "bond_A": 2.132, "bader_charge_e": 2.69}, "O": {"coordination": 3.2, "bond_A": 2.138, "bader_charge_e": -1.34}}, "mean_anion_shifts_from_fluorite_A": {"tetragonal_along_a": 0.291, "polar_along_c": -0.136, "antipolar_along_c": -0.11}, "mean_stress_in_the_plane_GPa": -6.3}, "gap_eV": {"r²SCAN+rVV10": 2.55, "HSE06": 4.11}}}, "with the layers changing roles": {"motion": "The spacer layers turn polar as the polar ones turn into spacers. Halfway is the Pbcn structure, or the tetragonal one where the antipolar shift vanishes.", "barrier_meV_per_formula_unit": {"r²SCAN+rVV10": 24.9, "r²SCAN": 22.7, "PBEsol": 21.4, "HSE06": 19.0}, "polarisation_uC_per_cm2": {"r²SCAN+rVV10": 49.5, "r²SCAN": 47.2, "PBEsol": 47.7, "LDA": 48.0}, "steepest_slope_as_a_field_there_and_back_MV_per_cm": {"r²SCAN+rVV10": [7.1, 4.7], "r²SCAN": [6.3, 3.8], "PBEsol": [6.5, 3.8], "LDA": [6.3, 4.8]}, "reversed_state's_energy_meV_per_formula_unit": {"r²SCAN+rVV10": 5.6, "r²SCAN": 5.0, "PBEsol": 4.7, "LDA": 3.9}, "antipolar_shift_near_halfway_A": {"r²SCAN+rVV10": 0.03, "r²SCAN": 0.03, "PBEsol": 0.03, "LDA": 0.02}, "r²SCAN+rVV10": {"polarisation_normal_to_the_film_uC_per_cm2": 29.5, "anions'_mean_travel_against_the_cations_A": 0.534, "effective_charge_of_an_anion_over_that_travel_e": -1.95, "images": {"charge_switched_uC_per_cm2": [0.0, 8.6, 17.3, 26.4, 35.1, 44.4, 52.8, 59.6, 65.3, 73.0, 81.1, 90.0, 98.9], "energy_meV_per_formula_unit": [0.0, 7.7, 20.0, 25.0, 21.9, 16.5, 14.4, 16.5, 19.5, 21.4, 19.2, 11.4, 5.6], "largest_force_left_eV_per_A": 0.05}}, "top": {"r²SCAN+rVV10": {"a_b_c_A": [5.256, 5.09, 5.122], "angles_deg": [87.8, 88.1, 88.1], "volume_per_cation_site_A3": 34.2, "by_element": {"Ce": {"coordination": 7.2, "bond_A": 2.278, "bader_charge_e": 2.41}, "Hf": {"coordination": 6.3, "bond_A": 2.116, "bader_charge_e": 2.73}, "Zr": {"coordination": 6.4, "bond_A": 2.136, "bader_charge_e": 2.69}, "O": {"coordination": 3.2, "bond_A": 2.14, "bader_charge_e": -1.34}}, "mean_anion_shifts_from_fluorite_A": {"tetragonal_along_a": 0.293, "polar_along_c": 0.122, "antipolar_along_c": 0.107}, "mean_stress_in_the_plane_GPa": -4.4}, "gap_eV": {"r²SCAN+rVV10": 2.53, "HSE06": 4.07}}}, "across the cation planes": {"motion": "The threefold oxygens go on through a plane of cations, by the Pbcm structure. That moves charge the opposite way to the other two routes.", "barrier_meV_per_formula_unit": {"r²SCAN+rVV10": 133.6, "r²SCAN": 147.1, "PBEsol": 138.7, "LDA": 136.2, "HSE06": 164.0}, "polarisation_uC_per_cm2": {"r²SCAN+rVV10": 69.3, "r²SCAN": 70.8, "PBEsol": 70.2, "LDA": 70.7}, "steepest_slope_as_a_field_there_and_back_MV_per_cm": {"r²SCAN+rVV10": [14.3, 13.3], "r²SCAN": [15.2, 14.2], "PBEsol": [15.4, 14.2], "LDA": [16.2, 14.2]}, "reversed_state's_energy_meV_per_formula_unit": {"r²SCAN+rVV10": 8.1, "r²SCAN": 8.4, "PBEsol": 8.2, "LDA": 9.1}, "r²SCAN+rVV10": {"polarisation_normal_to_the_film_uC_per_cm2": 41.3, "anions'_mean_travel_against_the_cations_A": 0.717, "effective_charge_of_an_anion_over_that_travel_e": -2.04, "images": {"charge_switched_uC_per_cm2": [0.0, 7.4, 17.3, 31.7, 49.2, 68.5, 88.1, 105.5, 120.1, 130.7, 138.6], "energy_meV_per_formula_unit": [0.0, 5.9, 27.2, 67.9, 114.3, 133.6, 118.4, 79.9, 39.0, 15.1, 8.1], "largest_force_left_eV_per_A": 0.06}}, "top": {"r²SCAN+rVV10": {"a_b_c_A": [5.255, 5.026, 5.028], "angles_deg": [89.5, 89.1, 88.8], "volume_per_cation_site_A3": 33.19, "by_element": {"Ce": {"coordination": 6.6, "bond_A": 2.261, "bader_charge_e": 2.4}, "Hf": {"coordination": 6.1, "bond_A": 2.105, "bader_charge_e": 2.71}, "Zr": {"coordination": 6.2, "bond_A": 2.127, "bader_charge_e": 2.67}, "O": {"coordination": 3.0, "bond_A": 2.117, "bader_charge_e": -1.33}}, "mean_anion_shifts_from_fluorite_A": {"tetragonal_along_a": 0.379, "polar_along_c": 0.618, "antipolar_along_c": 0.62}, "mean_stress_in_the_plane_GPa": -5.3}, "gap_eV": {"r²SCAN+rVV10": 2.34, "HSE06": 3.95}}}}, "easiest_uniform_route": {"r²SCAN+rVV10": "with the layers changing roles", "r²SCAN": "with the layers changing roles", "PBEsol": "with the layers changing roles", "HSE06": "with the layers changing roles"}, "lowest_free_path_found": {"search": "PET-MAD relaxed 14 paths, towards 3 reversed states. The one that was kept, by its r²SCAN+rVV10 top, began as the route with the layers changing roles, taken as a moving front. It has 3 high summits in PET-MAD, of which r²SCAN+rVV10 refined 1.", "barrier_meV_per_formula_unit": {"r²SCAN+rVV10": 17.4, "r²SCAN": 16.4, "PBEsol": 13.9, "LDA": 9.0, "HSE06": 14.7}, "r²SCAN+rVV10": {"barrier_eV_per_cell": 0.56, "barrier_over_the_lowest_uniform_one": 0.7, "rows_of_oxygen_at_the_top": {"under a fifth of the way": 8, "on their way": 8, "over four fifths of the way": 0}}, "top": {"r²SCAN+rVV10": {"a_b_c_A": [5.222, 5.101, 5.134], "angles_deg": [87.5, 88.3, 88.4], "volume_per_cation_site_A3": 34.13, "by_element": {"Ce": {"coordination": 7.3, "bond_A": 2.286, "bader_charge_e": 2.41}, "Hf": {"coordination": 6.5, "bond_A": 2.121, "bader_charge_e": 2.73}, "Zr": {"coordination": 6.5, "bond_A": 2.141, "bader_charge_e": 2.69}, "O": {"coordination": 3.3, "bond_A": 2.146, "bader_charge_e": -1.34}}, "mean_anion_shifts_from_fluorite_A": {"tetragonal_along_a": 0.285, "polar_along_c": 0.139, "antipolar_along_c": 0.107}, "mean_stress_in_the_plane_GPa": -4.2}, "gap_eV": {"r²SCAN+rVV10": 2.47, "HSE06": 4.01}}}, "changes": {"from": "Hf0.5Zr0.5O2 with Ce on 12.5% of the cation sites, as a (111) film at 0% biaxial strain", "the barrier to uniform reversal by the tetragonal structure, in meV per formula unit": {"r²SCAN+rVV10": -1.5, "r²SCAN": -3.9, "PBEsol": -2.3, "LDA": 0.9, "HSE06": -6.7, "methods_agree_on_the_sign": "too close to tell"}, "the barrier to uniform reversal with the layers changing roles, in meV per formula unit": {"r²SCAN+rVV10": -15.0, "r²SCAN": -18.3, "PBEsol": -14.4, "HSE06": -19.7, "methods_agree_on_the_sign": "yes"}, "the barrier to uniform reversal across the cation planes, in meV per formula unit": {"r²SCAN+rVV10": -14.8, "r²SCAN": -12.9, "PBEsol": -13.6, "LDA": -16.4, "HSE06": -13.9, "methods_agree_on_the_sign": "yes"}, "the barrier on the lowest free path found, in meV per formula unit": {"r²SCAN+rVV10": -19.5, "r²SCAN": -21.9, "PBEsol": -19.0, "LDA": -17.6, "HSE06": -22.6, "methods_agree_on_the_sign": "yes"}, "the polarisation that reverses by the tetragonal structure, in μC/cm²": {"r²SCAN+rVV10": 3.6, "r²SCAN": 3.4, "PBEsol": 3.0, "LDA": 3.0, "methods_agree_on_the_sign": "yes"}, "the polarisation that reverses across the cation planes, in μC/cm²": {"r²SCAN+rVV10": -1.5, "r²SCAN": -1.3, "PBEsol": -0.9, "LDA": -0.8, "methods_agree_on_the_sign": "yes"}}, "r²SCAN+rVV10_structure_at_the_top_with_the_layers_changing_roles": {"cell_A": [[10.509, 0.195, 0.2], [0.144, 10.177, 0.2], [0.144, 0.195, 10.241]], "fractional_positions": {"Ce": "0.0036 0.9980 0.0126; 0.2465 0.5008 0.2650; 0.5060 0.5021 0.5142; 0.4986 0.7551 0.7693", "Hf": "0.0019 0.9970 0.5063; 0.9905 0.2466 0.7517; 0.0022 0.4989 0.5105; 0.9881 0.7377 0.2572; 0.2648 0.2499 0.5129; 0.2647 0.7573 0.5180; 0.4883 0.2431 0.2494; 0.4918 0.2418 0.7557; 0.5014 0.4926 0.0086; 0.4918 0.7469 0.2540; 0.7451 0.0087 0.7577; 0.7642 0.2543 0.0139; 0.7616 0.2500 0.5127; 0.7605 0.7466 0.0100", "Zr": "0.9903 0.2468 0.2610; 0.0062 0.5012 0.0062; 0.9913 0.7463 0.7517; 0.2426 0.0053 0.2648; 0.2395 0.0142 0.7576; 0.2566 0.2474 0.0058; 0.2409 0.5133 0.7603; 0.2575 0.7514 0.0200; 0.5093 0.0060 0.0096; 0.5070 0.0034 0.5044; 0.7404 0.0111 0.2588; 0.7412 0.5109 0.2585; 0.7477 0.5030 0.7647; 0.7607 0.7510 0.5096", "O": "0.1449 0.1318 0.1364; 0.0967 0.1266 0.3832; 0.1428 0.1431 0.6327; 0.1088 0.1438 0.8801; 0.0893 0.3818 0.1523; 0.1497 0.3792 0.4163; 0.0870 0.3998 0.6664; 0.1669 0.3965 0.9105; 0.1336 0.6342 0.1316; 0.0985 0.6310 0.3888; 0.1432 0.6433 0.6343; 0.0999 0.6337 0.8823; 0.0956 0.8810 0.1682; 0.1651 0.8932 0.4171; 0.0873 0.8988 0.6618; 0.1648 0.8872 0.9021; 0.3929 0.1141 0.1358; 0.3499 0.1206 0.3843; 0.3965 0.1247 0.6320; 0.3543 0.1197 0.8809; 0.3490 0.3597 0.1387; 0.4018 0.3620 0.3921; 0.3416 0.3673 0.6506; 0.4169 0.3597 0.8994; 0.3998 0.6200 0.1356; 0.3564 0.6329 0.3892; 0.3843 0.6250 0.6446; 0.3493 0.6151 0.8972; 0.3356 0.8561 0.1674; 0.4197 0.8659 0.4058; 0.3415 0.8782 0.6497; 0.4067 0.8685 0.9235; 0.6406 0.1407 0.1318; 0.5992 0.1384 0.3823; 0.6467 0.1384 0.6361; 0.6035 0.1302 0.8818; 0.5874 0.3950 0.1626; 0.6654 0.3883 0.4055; 0.5985 0.3851 0.6681; 0.6635 0.3879 0.9131; 0.6434 0.6420 0.1377; 0.6113 0.6454 0.3826; 0.6506 0.6321 0.6375; 0.6095 0.6238 0.8949; 0.5885 0.8970 0.1614; 0.6688 0.8977 0.4092; 0.5995 0.8999 0.6516; 0.6585 0.8840 0.9019; 0.8867 0.1257 0.1443; 0.8483 0.1148 0.3914; 0.8962 0.1180 0.6365; 0.8492 0.1238 0.8826; 0.8388 0.3684 0.1534; 0.9117 0.3598 0.4087; 0.8429 0.3635 0.6526; 0.9158 0.3606 0.9042; 0.8913 0.6188 0.1362; 0.8540 0.6146 0.3875; 0.8960 0.6183 0.6375; 0.8532 0.6146 0.8890; 0.8391 0.8642 0.1541; 0.9185 0.8559 0.4065; 0.8411 0.8663 0.6514; 0.9042 0.8567 0.9001"}}, "run_times": ["tighter r²SCAN+rVV10 relaxations of the phases in our DFT code, 5 runs (96 atoms): 68 to 155 s each on 8 vCPUs (AMD EPYC 9755, Intel Xeon).", "one route's r²SCAN+rVV10 relaxations and elastic bands in our DFT code, with starts and steps from PET-MAD, 4 runs (96 atoms): 723 to 1,246 s each on 8 vCPUs (AMD EPYC 9755).", "a search for paths with PET-MAD, and its r²SCAN+rVV10 saddles in our DFT code, 2 runs (96 atoms): 908 to 1,775 s each on 16 vCPUs (AMD EPYC 9755).", "r²SCAN+rVV10 single points in our DFT code, with a search for lower electronic states and Bader charges (96 atoms): 2,358 s on 8 vCPUs (AMD EPYC 9755).", "the phases, bands and saddle relaxed again in r²SCAN, in our DFT code, with steps from PET-MAD (96 atoms): 2,155 s on 8 vCPUs (AMD EPYC 9755).", "tighter r²SCAN relaxations of the phases in our DFT code (96 atoms): 272 s on 8 vCPUs (AMD EPYC 9755).", "r²SCAN single points in our DFT code, with a search for lower electronic states (96 atoms): 974 s on 8 vCPUs (AMD EPYC 9755).", "the phases, bands and saddle relaxed again in PBEsol, in our DFT code, with steps from PET-MAD (96 atoms): 1,568 s on 8 vCPUs (AMD EPYC 9755).", "tighter PBEsol relaxations of the phases in our DFT code (96 atoms): 175 s on 8 vCPUs (AMD EPYC 9755).", "PBEsol single points in our DFT code, with a search for lower electronic states (96 atoms): 543 s on 8 vCPUs (AMD EPYC 9755).", "the phases, bands and saddle relaxed again in LDA, in our DFT code, with steps from PET-MAD (96 atoms): 2,574 s on 8 vCPUs (AMD EPYC 9755).", "tighter LDA relaxations of the phases in our DFT code (96 atoms): 162 s on 8 vCPUs (AMD EPYC 9755).", "LDA single points in our DFT code, with a search for lower electronic states (96 atoms): 439 s on 8 vCPUs (AMD EPYC 9755).", "HSE06 single points in our DFT code, with a search for lower electronic states (96 atoms): 98 s on one H100.", "r²SCAN+rVV10 single points in our DFT code, with a search for lower electronic states and Berry phases (96 atoms): 2,672 s on 8 vCPUs (AMD EPYC 9755).", "r²SCAN single points in our DFT code, with a search for lower electronic states and Berry phases (96 atoms): 2,435 s on 8 vCPUs (AMD EPYC 9755).", "PBEsol single points in our DFT code, with a search for lower electronic states and Berry phases (96 atoms): 1,698 s on 8 vCPUs (AMD EPYC 9755).", "LDA single points in our DFT code, with a search for lower electronic states and Berry phases (96 atoms): 1,702 s on 8 vCPUs (AMD EPYC 9755)."]}